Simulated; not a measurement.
{"formula": "HgCdCl4", "space_group": "C2/m", "property": "band gap", "method": {"name": "HSE06, without phonons or spin–orbit coupling, but for the values that name the coupling", "program": "dft", "known_error": "In our tests on 31 oxides and halides of Zn, Cd, Ga, In, Ge, Sn or Sb, HSE06's gap was nearly always narrower than the measured one, by 0.55 eV on average."}, "notes": ["The change that spin–orbit coupling makes to the gap is from HSE06 made self-consistent with it.", "Coordinates of k are in the reciprocal axes of the conventional cell."], "structure": {"cell": {"a": 13.402, "b": 3.858, "c": 6.7, "beta": 119.94}, "sites": [["Hg", "2a", 0, 0, 0], ["Cd", "2d", 0, 0.5, 0.5], ["Cl", "4i", 0.1246, 0, 0.4635], ["Cl", "4i", 0.3746, 0, 0.0464]], "relaxed_in": "r²SCAN+rVV10", "starting_structure": "a calculated one from the Alexandria database"}, "values": {"band_gap_eV": 3.63, "gap_type": "indirect", "valence_top_at": "zone-boundary point k = (1, 0, 0)", "conduction_bottom_at": "Γ", "least_direct_gap_eV": 3.8, "least_direct_gap_at": "Γ", "band_gap_with_spin_orbit_eV": 3.6, "least_direct_gap_with_spin_orbit_eV": 3.76}, "ground_state": {"method": "r²SCAN+rVV10", "program": "dft", "energy_above_hull_meV_per_atom": 16, "band_gap_eV": 2.79, "band_gap_with_spin_orbit_eV": 2.75, "magnetic_order": "none"}, "notes_on_the_results": {"notes": ["The remaining notes are on the crystal's structure and ground state.", "The crystal's relaxation began in space group P2_1/c with 12 atoms in the primitive cell, and ended within 0.03 Å of the higher symmetry of space group C2/m."]}, "run_times": {"this_property": ["HSE06 single point with band energies (6 atoms, 72 k-points, bands at 5 k-points): 19 s on 16 vCPUs (Intel Xeon).", "HSE06 single point (6 atoms, 36 k-points): 10 s on 16 vCPUs (Intel Xeon).", "HSE06+SOC single point (6 atoms, 36 k-points): 75 s on 16 vCPUs (Intel Xeon).", "Together these used 28 vCPU-minutes."]}}